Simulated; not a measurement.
{"formula": "Mg2HgTe3", "space_group": "Cc", "property": "self-trapping of a carrier as a small polaron", "of": {"carrier": "electron"}, "method": {"name": "r²SCAN+rVV10 supercell at one k-point, searched from several distortions in PBEsol, with the carrier's self-interaction avoided by taking its energy from an orbital of the distorted, neutral cell and its forces from a run with a twentieth of it, and corrected for the cell's size", "program": "VASP 6.6.1, with our DFT code for the permittivities, and pydefect 0.10.1 for the correction", "known_error": "In 34 cases in oxides and halides, of which only three were free holes, it agreed with measurement on whether a carrier traps itself."}, "notes": ["A starting distortion around a single atom was calculated for Hg, and for no other element.", "Only a few of the crystal's bonds and sites were distorted, so a trap elsewhere isn't ruled out.", "The values leave out spin–orbit coupling.", "The remaining notes are on the crystal's structure and ground state.", "The gap in r²SCAN+rVV10 is typically 20 to 30% too narrow, by our tests.", "With spin–orbit coupling a gap in r²SCAN+rVV10 is usually too narrow, so it needn't be nearer the real one than the gap without."], "values": {"trapping_energy_eV": 0.0}, "structure": {"cell": {"a": 7.917, "b": 13.709, "c": 7.936, "beta": 109.59}, "sites": [["Mg", "4a", 0, 0.0827, 0], ["Mg", "4a", 0.0044, 0.2496, 0.5006], ["Hg", "4a", 0.0025, 0.4159, 0.9991], ["Te", "4a", 0.3739, 0.0854, 0.1207], ["Te", "4a", 0.3771, 0.253, 0.6286], ["Te", "4a", 0.3832, 0.4161, 0.128]], "relaxed_in": "r²SCAN+rVV10", "starting_structure": "a calculated one from the Alexandria database"}, "ground_state": {"method": "r²SCAN+rVV10", "program": "our DFT code", "energy_above_hull_meV_per_atom": 12, "magnetic_order": "none"}, "notes_on_the_results": {"notes": ["The supercell has 48 atoms, and its images lie 12.1 Å apart. In that cell, at one mean-value k-point, away from Γ, VASP relaxed one starting distortion with PBEsol, in which it never bound the electron, and then that one with r²SCAN+rVV10. In r²SCAN+rVV10, at that k-point, the undistorted cell's lowest empty orbital is 55% on Te, 38% on Hg and 6% on Mg, counting only what lies within spheres about the atoms, which would miss much of it if it is s-like.", "No self-trapped electron was found. Held on a single Hg (one with 4 Te neighbours), it costs 0.42 eV more than a free electron at the conduction-band bottom, and is on the verge of spreading out. So the trapping energy is given as 0. A large polaron, wider than the cell, isn't ruled out."]}, "run_times": {"this_property": ["Our DFT code, r²SCAN single point, 2 runs (12 atoms): 13 s (3×3×3 k-mesh) and 30 s (96 k-points) on 4 vCPUs (AMD EPYC).", "Our DFT code, r²SCAN single point with band energies (12 atoms, 3×3×3 k-mesh, bands at 80 k-points): 18 s on 16 vCPUs (AMD EPYC).", "Our DFT code, r²SCAN single point with band energies, 3 runs (12 atoms, 3×3×3 k-mesh): from 15 s (bands at 8 k-points) to 20 s (bands at 19 k-points) on 4 vCPUs (AMD EPYC), summing to 51 s.", "Our DFT code, r²SCAN DFPT Γ-point phonons, permittivity and Born charges with their ground state (12 atoms, 36 k-points, 6×6×6 k-mesh for the density and further k-points of its own for the field's response): 3.6 min on 16 vCPUs (AMD EPYC).", "pydefect, finite-size charge corrections, 2 runs: 3 to 4 s each on 4 vCPUs (AMD EPYC)."]}}